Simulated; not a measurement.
{"property": "adsorption energy beyond DFT", "adsorbate": "TiCl4", "adsorbate_name": "titanium tetrachloride", "adsorbate_formula": "Cl4Ti", "surface": "bare Cu₂O(111)", "series": ["Adsorption of compounds of Ti on bare Cu₂O(111), changing the ligands", "Adsorption of the compounds MCl4 on bare Cu₂O(111), changing the central atom M", "Adsorption of TiCl4 on bare oxides, changing the oxide"], "definition": "The energy of the slab with one adsorbate, less those of the relaxed clean slab and the free adsorbate, so that a negative one means binding. It has no zero-point, thermal or spin–orbit term.", "slab": "The slab was cut from the bulk crystal, with 4 trilayers, of which the lowest 2 are held. Its back is bare and relaxed. Its cell has 32 O and 64 Cu, and one adsorbate on one side, which is 0.81 per nm².", "structures": "A value beyond DFT is from single points on r²SCAN+rVV10's lattice and structures, and not at its own minimum. The structure with the adsorbate is the lowest found in which it stays whole, from poses that learned potentials proposed. Its Ti is bonded to 1 O of the surface; 3 of its Cl are each bonded to 1 Cu of the surface.", "methods": {"RPA": "Exact exchange and the RPA's correlation on PBEsol's orbitals, with PAW, cutoffs of 570 eV for the orbitals and 200 eV for the response, and the DFT code's own corrections for that cutoff and for the mesh. It takes the whole slab, without spin, in a cell 24 Å high, with the Γ point, and the free adsorbate in a box. rSE adds renormalised single excitations.", "the functionals": "Plane-wave PAW DFT, with a dipole correction and Gaussian smearing of 0.01 eV, extrapolated to none. r²SCAN+rVV10 relaxed the slabs at a cutoff of 570 eV with the Γ point. rev-vdW-DF2, RPBE-D3, HSE06-D3 and ωB97M-V are self-consistent single points on those structures, at 510 eV (570 for ωB97M-V). D3 is the dftd3 library's, with zero damping for RPBE and Becke–Johnson damping for HSE06. The free adsorbate is in a box, at Γ. The DFT code's cutoffs are the middle of a smooth edge, and its single points have its search for lower electronic states. The slab's runs have no spin, and that with the adsorbate was tested for a magnetic state."}, "known_errors": {"beyond DFT": "This sort of face and adsorbate is unchecked against measurements. Against 25 measured energies of small molecules on bare MgO, TiO₂ and ZnO, RPA+rSE erred by 0.15 eV (24%) on average, nearly all by binding too strongly, which met our marks; RPA erred by 0.09 eV (15%) on average, which met our marks; r²SCAN+rVV10 erred by 0.12 eV (20%) in the same cases. rSE can overshoot in bonds to a metal with an empty d shell, as it did by 0.23 eV (29%) against 13 measurements on TiO₂. In 76 adsorptions on covalent faces, mostly weak ones (with a median of 0.4 eV), correcting a cluster to CCSD(T) moved RPA+rSE by 0.03 eV (6%) on average, and the RPA alone lay 0.09 eV (17%) from the result. In tests of convergence alone, a finer mesh or a higher response cutoff moved the RPA by 0.01 eV (1%) on average.", "the functionals": "Against 25 measured energies of small molecules on bare MgO, TiO₂ and ZnO, r²SCAN+rVV10 passed our check. It missed them by 0.12 eV on average (20% of their mean), always binding too strongly, and changes between like cases by 0.08 eV (23%). The other methods' errors in the energies were 9% in rev-vdW-DF2, 17% in RPBE-D3, 24% in HSE06-D3 and 19% in ωB97M-V. None of those adsorbates had Cl or Ti, so this case counts as unchecked. In 76 adsorptions of molecules on silicon and, less often, its oxide and nitride, mostly weak ones, the mean differences from our values corrected to CCSD(T) were 8% (0.05 eV) for r²SCAN+rVV10, 10% for rev-vdW-DF2, 12% for ωB97M-V, 15% for RPBE-D3 and 17% for HSE06-D3. In 70 random cases, two searches that were at least as thorough as this one differed by over 0.05 eV in five (by up to 1.2 eV, or about 50%), and in a sixth only one of them found a minimum with the molecule whole. So a lower structure is missed in a few per cent or more. In 25 cases, 1.3 to 2 times the area moved the energy by 0.02 eV on average (1%), and 0.19 at most. In 27 cases on nine crystalline faces, a slab half as thick again moved it by 0.01 eV on average (1%) and 0.08 at most, but on rutile TiO₂(110) the thickness moved it by up to 0.3 eV (12%)."}, "notes": ["This is the stoichiometric face, whose singly bonded Cu have sunk sideways, 1.6 Å from their sites, and move easily. A face without them may be more stable, and wasn't tried.", "The energies here count from a higher, metastable form."], "doubts": ["Some of these results are doubtful; see the notes after them."], "adsorption_energy_eV": {"RPA+rSE": -5.82, "RPA": -2.95, "r²SCAN+rVV10": -3.08, "rev-vdW-DF2": -2.71, "RPBE-D3": -2.66, "HSE06-D3": -3.47, "ωB97M-V": -3.16}, "agreement": "All the methods agree on the sign.", "parts_of_RPA+rSE_eV": {"without_correlation": -1.45, "RPA_correlation": -1.5, "single_excitations": -2.87}, "structure": {"about": "In Å, from the slab's nearest atom, with z along the outward normal.", "cell_ang": [[11.965, 0.0, 0.0], [-5.982, 10.362, 0.0], [0.0, 0.0, 30.0]], "adsorbate": ["Ti -0.01 0.04 1.90", "Cl 2.06 1.24 1.86", "Cl -2.06 1.24 1.85", "Cl -0.01 0.03 4.13", "Cl 0.00 -2.35 1.85"], "nearest_atoms_of_the_slab": ["O 0.00 0.00 0.00", "Cu -0.01 -3.04 -0.20", "Cu 2.70 1.66 -0.18", "Cu -2.70 1.66 -0.18", "Cu 0.00 1.76 -0.60", "Cu -1.59 -0.77 -0.59", "Cu 1.59 -0.76 -0.62", "Cu -4.63 -0.35 -0.37", "Cu 4.64 -0.35 -0.36", "O 3.27 -1.53 -0.68"]}, "notes_on_the_results": {"doubts": ["A value beyond DFT lies unusually far from the other methods', or has an unusually large counterpoise correction, so a fault in its runs can't be ruled out.", "Single excitations make 45% or more of RPA+rSE's value, and in such cases it has mostly bound more strongly than CCSD(T), by about a quarter.", "An atom of the slab more than 5 Å from the adsorbate moved by 0.8 Å, so the value may depend on the size of the cell."]}, "run_times": ["the RPA on PBEsol's orbitals, in the DFT code, 2 runs (96 to 101 atoms): 75 to 92 s each on one H100.", "the RPA on PBEsol's orbitals, for the free adsorbate, in the DFT code (5 atoms): 21 s on one H200."]}